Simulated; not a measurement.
{"formula": "Ni2B", "space_group": "I4/mcm", "property": "surface energy and work function", "of": {"face": "(2 1 1)", "termination": "B, with Ni at 0.16 Å beneath it as cut"}, "method": {"name": "r²SCAN on a slab", "program": "dft", "known_error": "In our r²SCAN tests, work functions were 0.2 eV too low on average and up to 0.7 (37 faces of 16 crystals), and five elements' mean surface energies within 21% of measurement; compounds' are untested."}, "notes": ["The slab has no spin, so any moment that Ni would take up at the face is left out.", "The surface stress is rough: in our test on one face of a metal, it went from 0.8 to 1.9 N/m with the mesh and the thickness.", "The cut breaks 49.6 Ni–Ni (2.35 to 2.69 Å), 30.5 Ni–B (2.11 Å) and 3.8 B–B (2.11 Å) bonds per nm², for the two new faces together.", "The slab is bare and stoichiometric. A learned potential (PET-OMat) chose its cut and starting positions, from which r²SCAN relaxed it. A reconstruction may have been missed, and no other thickness was tried."], "caution": "The crystal's structure or ground state is in some doubt; see the notes after the results.", "values": {"surface_energy_J_per_m2": 2.41, "work_function_eV": 5.23, "tensile_surface_stress_averaged_over_directions_N_per_m": 3.4, "outer_atoms_move_out_from_slab_middle_A": {"B": -0.21}}, "structure": {"cell": {"a": 4.927, "c": 4.215}, "sites": [["Ni", "8h", 0.169, 0.669, 0], ["B", "4a", 0, 0, 0.25]], "relaxed_in": "r²SCAN", "starting_structure": "a measured one from the Crystallography Open Database", "slab": {"atoms": 36, "thickness_A": 11.7, "surface_cell": {"a": 4.07, "b": 6.48, "gamma": 97.1}}}, "ground_state": {"method": "r²SCAN", "program": "dft", "energy_above_hull_meV_per_atom": 0, "magnetic_order": "none"}, "notes_on_the_results": {"notes": ["The remaining notes are on the crystal's structure and ground state.", "Learned potentials relaxed some other structures of this formula and put them higher, and DFT didn't calculate them, so one may still be lower."]}, "run_times": {"this_property": ["The learned potential PET-OMat, first guess at the structure, which DFT may not use (6 atoms): 10 s on 4 vCPUs (AMD EPYC).", "The learned potential PET-OMat, screening and relaxations of candidate slabs, 3 runs (at most 112 atoms): from 44 s (1 face) to 2.3 min (13 faces) on 16 vCPUs, summing to 3.9 min.", "r²SCAN relaxation in a fixed cell, 4 runs (cell with vacuum): from 63 s (24 atoms, 81 k-points, 4 steps) to 5.2 min (48 atoms, 45 k-points, 5 steps) on 16 vCPUs (AMD EPYC), summing to 11 min.", "r²SCAN single point, 5 runs: from 52 s (24 atoms, 196 k-points, cell with vacuum) to 1.9 min (30 atoms, 196 k-points, cell with vacuum) on 16 vCPUs, summing to 6.9 min.", "r²SCAN single point, 3 runs (6 atoms): from 31 s (3,724 k-points) to 2.4 min (4,284 k-points) on 4 vCPUs, summing to 3.4 min.", "Together these used 6.1 vCPU-hours.", "These runs were for 4 cuts of its faces together."]}}